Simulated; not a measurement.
{"material": "an amorphous solid of 7.7% H, 50.2% N, 42.1% Si by atoms, at 2.9 g/cm³", "nominal_atomic_percent": {"H": 7.7, "N": 50.2, "Si": 42.1}, "how_its_cells_were_made": "Learned potentials (NEPs) cooled 6 melts of about 106 atoms (starting temperature 4000 K) at 8.8 to 560 K/ps, at the stated density. Of several coolings of each, the amorphous one of lowest energy was annealed by the learned potential PET-MAD. The amorphous ones were 6 from NEP89. VASP, in r²SCAN+rVV10 without spin, then relaxed each glass's atoms at 0 K. Springs hindered gas molecules from forming while it was hot. The density is an input. So fast a quench leaves far more dangling bonds than a real film has, and the composition may really crystallise or unmix.", "cell": "Number 2 of 6. One cell's values scatter about the glass's.", "atoms_in_the_cell": {"H": 8, "N": 52, "Si": 44}, "structure": {"method": "A learned potential's quench, last relaxed in r²SCAN+rVV10 by our DFT code.", "cubic_cell_side_angstrom": 10.414, "positions_angstrom": {"H": [[2.61, 10.11, 2.59], [8.93, 2.15, 6.05], [7.44, 9.98, 8.37], [0.55, 1.72, 6.64], [6.91, 7.47, 0.54], [1.46, 9.23, 3.94], [6.62, 1.45, 2.96], [3.08, 6.77, 7.39]], "N": [[7.96, 4.66, 6.72], [0.83, 2.75, 3.33], [6.01, 7.7, 5.86], [9.77, 7.92, 7.72], [1.61, 5.86, 3.06], [5.14, 10.07, 2.11], [5.61, 3.09, 1.44], [3.97, 8.0, 3.55], [8.81, 5.57, 9.29], [1.26, 6.66, 0.31], [8.2, 1.09, 10.36], [3.35, 8.29, 0.87], [5.75, 5.65, 7.81], [9.95, 0.45, 4.3], [8.94, 9.85, 2.06], [3.25, 4.5, 7.41], [8.92, 8.2, 4.81], [9.25, 5.13, 4.09], [6.03, 6.97, 0.66], [3.68, 1.37, 7.37], [6.69, 3.64, 4.13], [7.61, 4.94, 1.79], [4.45, 5.44, 2.44], [6.72, 3.22, 9.03], [2.61, 0.94, 10.1], [0.27, 0.29, 8.77], [0.74, 6.54, 5.62], [5.29, 0.91, 9.88], [1.58, 4.2, 5.3], [9.62, 7.04, 1.99], [2.59, 3.36, 1.21], [7.1, 9.67, 4.11], [8.58, 8.42, 10.12], [3.49, 6.3, 5.2], [2.05, 8.55, 8.7], [10.35, 4.47, 1.21], [4.13, 3.15, 9.33], [7.0, 6.84, 3.34], [9.24, 2.76, 8.22], [2.27, 1.12, 5.04], [3.78, 6.2, 9.78], [0.7, 9.35, 6.27], [5.08, 1.05, 4.85], [3.7, 9.23, 6.22], [0.71, 9.24, 0.63], [4.94, 7.94, 8.44], [5.44, 3.24, 6.53], [8.58, 2.29, 2.52], [1.42, 2.95, 8.79], [9.11, 2.76, 5.26], [3.81, 3.18, 3.84], [0.27, 1.59, 0.95]], "Si": [[0.58, 6.02, 1.69], [1.01, 0.39, 10.36], [0.57, 5.33, 4.46], [9.58, 8.57, 1.11], [7.1, 3.3, 2.46], [0.58, 9.19, 7.96], [9.35, 4.51, 7.85], [2.25, 5.6, 6.25], [8.48, 6.11, 2.9], [5.63, 9.89, 0.42], [5.91, 0.31, 3.5], [4.07, 3.02, 7.58], [4.12, 5.89, 8.13], [1.91, 8.21, 0.0], [2.26, 5.56, 9.95], [2.17, 2.79, 4.44], [3.63, 8.96, 7.96], [10.19, 7.87, 6.0], [5.53, 2.59, 10.12], [3.69, 9.17, 2.3], [3.88, 0.55, 8.95], [0.89, 3.06, 1.67], [1.06, 10.28, 4.9], [0.29, 1.86, 8.06], [9.73, 2.09, 3.86], [8.24, 2.62, 9.57], [2.63, 2.67, 9.99], [1.37, 4.61, 8.12], [4.29, 7.85, 5.28], [7.63, 9.91, 9.84], [9.08, 1.07, 1.4], [8.17, 4.13, 5.09], [8.57, 7.28, 8.77], [4.08, 3.73, 2.2], [6.52, 4.17, 7.53], [5.29, 2.83, 4.85], [8.8, 4.55, 0.35], [8.8, 9.69, 3.82], [4.72, 7.75, 10.27], [7.16, 8.02, 4.64], [3.29, 6.35, 3.47], [3.73, 0.54, 5.84], [6.33, 7.27, 7.57], [6.03, 6.09, 2.09]]}}, "density": {"method": "It's an input.", "g_per_cm3": 2.9}, "pressure": {"method": "The static pressure at that density, in r²SCAN+rVV10 by our DFT code.", "known_error": "It was within 1.5 GPa of VASP's in 19 films. It depends on the quench, and isn't a prediction of a deposited film's stress.", "gpa": -0.8}, "thermal_conductivity": {"method": "Calculated by the harmonic theory of Allen and Feldman, in r²SCAN+rVV10 without spin, by our plane-wave PAW DFT code. That relaxed the cell's atoms again at its volume, to 0.003 eV/Å, and found its force constants by perturbation theory, at 500 eV and the k-point (¼, ¼, ¼). They were interpolated to 4×4×4 wavevectors, with the long-ranged forces of the Born charges. A mode's diffusivity sums its couplings to the others by the heat flux, and we gave that sum's delta function a Gaussian's standard deviation of 1.8 meV, which is four spacings of the lower half of the modes. The modes have Bose–Einstein statistics, and the structure is frozen at every temperature. Anharmonicity, the long free paths of sound waves, any electrons' heat and a film's interfaces are left out.", "known_error": "It failed its check, and can read far too low. For 17 films of silicon nitride, silicon and carbon at room temperature, it gave a median 0.7 of the measured value, and 0.4 to 1.0 for eight in ten. It told them apart no better than one constant does. Hydrogenated silicon came out at a third of the measured value, and a bulk diamond-like carbon at under a tenth. Three carbon films read 0.8 to 1.5 at room temperature, and 0.4 to 0.9 at 100 K.", "cautions": ["Some of these results are doubtful; see the notes after them."], "at_300_k_w_per_m_k": 1.36, "along_x_y_and_z_at_300_k_w_per_m_k": [1.39, 1.35, 1.34], "by_temperature_w_per_m_k": {"100 K": 0.493, "150 K": 0.807, "200 K": 1.05, "250 K": 1.23, "300 K": 1.36, "400 K": 1.54, "500 K": 1.65, "600 K": 1.71}, "notes_on_the_results": {"cautions": ["In this cell, halving or doubling the Gaussian changes the value at 100 K by 19%."]}}, "dielectric_response": {"method": "Perturbation theory in r²SCAN+rVV10 by our DFT code, on a shifted 2×2×2 mesh, with the ions' part from the harmonic modes at Γ. One soft mode can dominate that part in a cell.", "known_error": "These weren't checked against measurements, and defect levels in a quenched cell's gap can inflate them. In 16 cells the electronic constant was a median 7% above that of a method in VASP, and the static one 11%.", "electronic_dielectric_constant": 4.67, "static_dielectric_constant": 9.7, "mean_born_charges_e": {"H": -0.29, "N": -2.58, "Si": 3.11}}, "run_times": ["r²SCAN+rVV10 relaxation, perturbation theory with a field and Allen–Feldman sums in our DFT code (104 atoms): 474 s on 16 vCPUs (AMD EPYC)."]}